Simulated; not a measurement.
{"formula": "RbZrS2F", "space_group": "P2_1/m", "property": "Bader charges", "method": {"name": "r²SCAN+rVV10, with Bader's analysis of the density", "program": "our DFT code", "known_error": "In our tests on over 100 crystals, our DFT code's and VASP's mean charges of an element differed by 0.01 e in the median, and by about 0.3 e at most, in perchlorates, where our DFT code's match a calculation with all the electrons."}, "notes": ["A Bader charge is not an oxidation state: in a salt it's usually smaller, and in an alloy it also counts how the atoms share the space.", "Our own script averages the atoms' charges, and gives any maximum of the density on a bond between two like atoms of a non-metal or metalloid to those atoms.", "The remaining notes are on the crystal's structure and ground state.", "The gap in r²SCAN+rVV10 is typically 20 to 30% too narrow, by our tests."], "values": {"mean_charges_e": {"Rb": 0.86, "Zr": 2.35, "S": -1.22, "F": -0.78}, "mean_basin_volumes_Å3": {"Rb": 26.4, "Zr": 12.0, "S": 32.4, "F": 16.9}}, "structure": {"cell": {"a": 7.797, "b": 3.754, "c": 8.766, "beta": 108.17}, "sites": [["Rb", "2e", 0.1994, 0.25, 0.3003], ["Zr", "2e", 0.3321, 0.25, 0.823], ["S", "2e", 0.6525, 0.25, 0.3633], ["S", "2e", 0.6786, 0.25, 0.9688], ["F", "2e", 0.0629, 0.25, 0.7609]], "relaxed_in": "r²SCAN+rVV10", "starting_structure": "a calculated one from the Alexandria database"}, "ground_state": {"method": "r²SCAN+rVV10", "program": "our DFT code", "energy_above_hull_meV_per_atom": 0, "magnetic_order": "none"}, "run_times": {"this_property": ["Our DFT code, r²SCAN+rVV10 single point with Bader charges (10 atoms, 168 k-points): 8 s on 16 vCPUs (Intel Xeon)."]}}